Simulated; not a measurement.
{"formula": "GeSiO4", "space_group": "P3_121", "property": "point defect", "of": {"defect": "Cl on O's site", "site": ["O", "6c", 0.1254, 0.7195, 0.7867]}, "method": {"name": "HSE06 supercell at one k-point, with the atoms held where r²SCAN left them after a search in PBEsol, and corrected for its size", "program": "VASP 6.6.1, with our DFT code for the band gap and the permittivities, and pydefect 0.10.1 for the correction", "known_error": "Twenty donors' levels were 0.13 eV from measured ones on average, but the eight deeper than 0.1 eV were 0.3 off and the worst 1.2."}, "notes": ["Charges from +1 to −1 were calculated, in a supercell of 72 atoms whose images lie 9.9 Å apart. There, at one mean-value k-point, away from Γ, VASP relaxed eleven defect structures with PBEsol, and then, with r²SCAN, the best at each charge that the defect held. A relaxation stops, often at its first step in the second functional, once it is predicted to gain under 4 meV more in the first or 8 meV in the second, and that gain is counted. One that runs out of steps may have up to 50 meV left. The size correction (after Kumagai and Oba) uses a static permittivity of 5.1 to 5.3 by axis. Of two sites it is on the one that is lowest at a charge of +1, by 0.03 eV in PBEsol. Its other charges were started only there, and on another site its levels may differ.", "Only the nearest neighbours are listed, so longer bonds may be left out.", "The remaining notes are on the crystal's structure and ground state.", "The gap in r²SCAN is typically 20 to 30% too narrow, by our tests."], "caution": "Some of these results are doubtful; see the notes after them.", "values": {"host_band_gap_eV": 6.5, "stable_charges": [1, 0, -1], "transition_levels": [{"charges": "+1/0", "above_valence_band_eV": 4.75, "below_conduction_band_eV": 1.76}, {"charges": "0/-1", "above_valence_band_eV": 4.91, "below_conduction_band_eV": 1.59}]}, "structure": {"cell": {"a": 4.95, "c": 11.063}, "sites": [["Ge", "3a", 0.4577, 0, "1/3"], ["Si", "3b", 0.4588, 0, "5/6"], ["O", "6c", 0.1063, 0.7015, 0.2791], ["O", "6c", 0.1254, 0.7195, 0.7867]], "relaxed_in": "r²SCAN", "starting_structure": "an ordered model of a disordered alloy, made by putting other elements into a structure from the Materials Project or the Crystallography Open Database and relaxing it with the learned potential PET-OMat"}, "ground_state": {"method": "r²SCAN", "program": "our DFT code", "energy_above_hull_meV_per_atom": 41, "magnetic_order": "none"}, "notes_on_the_results": {"notes": ["VASP then ran HSE06 on three of the defect's structures and on the perfect cell, with the atoms held. Those are the states that were stable in r²SCAN or might become so, and the hybrid hasn't tested any other charge. The valence-band top is the perfect cell's highest level, moved by r²SCAN's step from its k-point to the true top, and the gap of 6.5 eV is HSE06's by our DFT code.", "As the Fermi level rises through the gap, the defect's charge goes from +1 to 0, then −1. (+1/0) lies 4.75 eV above the valence-band top and 1.76 eV below the conduction-band bottom. (0/−1) lies 4.91 eV above the valence-band top and 1.59 eV below the conduction-band bottom.", "Counting from the valence-band top, the study from r²SCAN's energies, in the same gap, has (+1/0) at 4.64 eV; (0/−1) at 4.89 eV.", "At a charge of +1, it has 1 Si at 2.03 Å, where O had 1 Si at 1.62 Å and 1 Ge at 1.74 Å, and lies 0.4 Å off the site, and one Ge atom has moved 1.3 Å away from the defect's site. At a charge of 0, with one unpaired electron and 50% of the atoms' spin on one Ge, it has 1 Si at 2.00 Å, where O had 1 Si at 1.62 Å and 1 Ge at 1.74 Å, and lies 0.4 Å off the site, and one Ge atom has moved 1.3 Å away from the defect's site. At a charge of −1, it has 1 Si at 2.08 Å, where O had 1 Si at 1.62 Å and 1 Ge at 1.74 Å, and lies 0.3 Å off the site, and one O atom has moved 1.3 Å away from the defect's site.", "The charge 0 is stable by only 0.08 eV, which is within this method's error, so it may not be stable at all. HSE06 often makes so wide a gap too narrow, by a few tenths of an eV or, in the widest, by over 2 eV, so levels may lie further from one edge or both than is given, and one just inside the true gap may be missed."]}, "run_times": {"this_property": ["Our DFT code, r²SCAN single point (18 atoms, 50 k-points): 7 s on 4 vCPUs (AMD EPYC).", "Our DFT code, HSE06 single point with band energies (18 atoms, 36 k-points, bands at 1 k-point): 31 s on 16 vCPUs (AMD EPYC).", "Our DFT code, r²SCAN single point with band energies (18 atoms, 108 k-points, bands at 4 k-points): 14 s on 4 vCPUs (AMD EPYC).", "Our DFT code, r²SCAN DFPT Γ-point phonons, permittivity and Born charges with their ground state (18 atoms, 50 k-points, 50-point k-mesh for the density and further k-points of its own for the field's response): 34 s on 16 vCPUs (AMD EPYC).", "pydefect, finite-size charge corrections, 12 runs: 2 to 3 s each on 4 vCPUs, summing to 25 s.", "Its runs, timed or not, include those on the perfect crystal, and the semilocal search for the defect's structures."]}}